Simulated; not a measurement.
{"material": "amorphous SiO₂/largely crystalline HfO₂ with an oxide layer of 75% P and 25% Nb", "family": "dipole layers between amorphous silica and largely crystalline hafnia", "design": {"dopant": "Nb", "codopant": "P", "share": 75}, "added_cations_1e14_per_cm2": {"Nb": 1.81, "P": 5.44}, "method": "Learned potentials made this structure. NEP89 quenched the two films, and PET-MAD relaxed them, and then, with every mass set to 25 u, melted the middle of the stack at 5000 K, held it at 3200 K for 4.5 ps, cooled it to 1400 K in 9 ps and then to 100 K, and relaxed it. r²SCAN at 500 eV (PAW, Γ point, dipole correction) then relaxed it for up to 12 steps, towards 0.12 eV/Å. Atoms tagged 0 stayed where the potentials put them, and those tagged 2 moved as one body. The undoped stacks' and crystalline oxides' values were calculated beforehand in the DFT code, with the same PAW files. A threshold shift is the vacuum step of a blank, which is the same stack with a layer of HfO₂, less this stack's. Each film's order is measured by the strongest Bragg peak of its outermost 12 cations, which is 1 in a perfect crystal. With only that many atoms, even a glass has a sizeable peak by chance. They are mostly atoms that are held during the melt, so either film can be less ordered nearer the layer. A cell counts only if a chain of bonds to oxygen joins the silica to the hafnia. By our own rule, a bond is within 1.25 times the sum of two covalent radii, or 3.1 Å for Ag, Cd, Hg, Tl, Pb, Bi and Po. This test wasn't applied to the blank's cells, or to those of the check against measurements. In trials with P alone, no chain of bonds joined the silica to the hafnia in 3 of 16 cells. The shift of such a cell is that of two separate faces with the oxide between them, and not of a bonded gate stack.", "check_against_measurements": "This method missed its check: for six elements, differences between mean shifts were 0.32 V off, where 0.25 was allowed and predicting no change gives 0.44. That supports a large change's direction, and not its size. The other quantities are unchecked. No measured shift was compared for Nb. No measured shift was compared for P.", "limits": "There is no silicon channel, gate metal or fixed charge, and the layer was put at the interface by hand. The potentials have no explicit long-range electrostatics. PET-MAD's energies favour large dipoles more than r²SCAN's do, so it probably exaggerates differences between layers. The slab's free faces can set its gap. The melt's height is fixed by an assumed volume for each oxide, which the added thickness mostly repeats.", "zero_of_the_shifts": "The blank only adds HfO₂ to HfO₂, which should shift nothing, yet its vacuum step lies 0.26 ± 0.05 V from that of the stack with no layer, for an unknown cause. So the zero of these shifts is unsure by about that much, and those from the blank were mostly more negative than the measured ones.", "threshold_shift_of_all_cells_V": {"mean": -0.595, "standard_error": 0.086, "cells": 114, "mean_from_the_stack_with_no_layer": -0.318}, "r2SCAN": {"vacuum_step_hafnia_less_silica_eV": -0.657, "slab_gap_eV": 3.839, "highest_filled_state_shares": {"O": 0.95, "Si": 0.0, "Hf": 0.03, "P": 0.0, "Nb": 0.02}, "lowest_empty_state_shares": {"O": 0.33, "Si": 0.0, "Hf": 0.1, "P": 0.01, "Nb": 0.56}, "threshold_shift_V": -1.018, "largest_force_left_eV_per_angstrom": 0.113, "dopants": {"Nb": {"effective_coordination_number": 3.81, "oxygen_bond_angstrom": 1.869, "share_of_its_oxygens_on_Si": 0.0, "share_of_its_oxygens_on_Hf": 0.78}, "P": {"effective_coordination_number": 3.93, "oxygen_bond_angstrom": 1.54, "share_of_its_oxygens_on_Si": 0.09, "share_of_its_oxygens_on_Hf": 0.74}}, "strongest_Bragg_peak_of_the_outermost": {"Hf": 0.91, "Si": 0.56}, "fewest_bonds_to_cut_to_part_the_films": 2, "Si_O_Si_bridges": 47, "oxygens_on_one_Si": 2, "O_O_bonds": 0}, "structure_from_the_learned_potentials": {"cell_angstrom": [10.5, 10.5, 31.0], "elements": "O O O Si O O O Si Si Si O O O O Si O O O O O O O O O O Si Si O O O Si Si O Si O O Si O O O Si Si Si O Si O O Si O O O O O O O O Si O Si O O Si Si O Si O Si Si O Si O O O Hf O O Hf O O Hf O O O Hf O O Hf Hf Hf O O Hf Hf O O O Hf Hf O O O O O O O Hf O Hf Hf Hf O O O O O O O Hf O O Hf O O Hf O Hf O O O Hf Hf O Hf O O O O O O O O Hf Hf O O O P O O O O O P P O O Nb O O O P O O O P O O Nb O P O O", "tags": "1001110110101101100000101001101011100010000010100111001000101100001101112212211111121222211122112122221221111212122211112211211111112121122221211111111111111111111111111111", "positions_angstrom": [[9.938, 9.454, 17.334], [8.244, 7.063, 5.488], [1.873, 1.411, 7.307], [2.891, 4.135, 12.333], [2.135, 5.518, 12.752], [2.52, 6.427, 10.466], [1.326, 9.439, 7.576], [6.85, 6.598, 10.76], [9.826, 2.626, 9.941], [7.905, 9.722, 8.783], [7.738, 1.188, 13.328], [9.821, 8.393, 6.766], [8.116, 7.507, 11.237], [2.027, 2.936, 12.97], [4.308, 3.884, 6.696], [1.898, 0.467, 12.146], [5.558, 3.406, 10.634], [9.495, 9.501, 9.113], [7.973, 9.884, 5.572], [5.726, 4.216, 5.973], [7.394, 2.097, 5.84], [3.8, 10.243, 7.801], [10.254, 1.578, 12.982], [7.485, 3.846, 7.889], [7.233, 5.871, 9.411], [7.238, 3.66, 6.276], [0.405, 1.994, 7.056], [0.723, 2.497, 10.755], [6.471, 5.542, 11.91], [1.698, 5.361, 8.043], [5.035, 8.352, 11.896], [2.68, 9.256, 8.424], [3.066, 3.898, 10.721], [2.473, 9.647, 11.484], [8.773, 1.715, 10.821], [7.784, 0.582, 7.902], [1.443, 4.853, 6.512], [3.001, 4.612, 6.002], [4.399, 4.15, 12.917], [8.394, 4.509, 5.498], [8.338, 4.94, 8.747], [3.43, 1.327, 7.696], [1.965, 6.646, 8.982], [0.536, 7.417, 9.039], [7.685, 9.03, 11.578], [4.382, 4.26, 8.3], [9.255, 4.152, 9.84], [0.031, 8.687, 8.169], [7.431, 8.528, 7.744], [2.22, 9.703, 9.906], [4.084, 9.626, 11.66], [6.398, 8.92, 12.589], [0.649, 3.451, 6.419], [0.347, 5.81, 5.709], [7.166, 9.779, 10.207], [4.195, 2.248, 6.609], [9.213, 5.822, 6.024], [9.158, 5.789, 7.651], [5.785, 4.107, 12.095], [9.852, 1.128, 6.176], [4.093, 7.22, 12.596], [1.133, 1.862, 12.188], [8.248, 0.815, 6.348], [3.086, 7.684, 8.363], [8.273, 8.459, 6.329], [10.147, 2.132, 8.452], [2.595, 6.885, 12.021], [4.211, 3.383, 9.681], [3.798, 1.894, 9.169], [8.944, 0.974, 12.266], [1.802, 8.302, 12.136], [5.57, 7.579, 10.549], [9.184, 1.027, 23.236], [5.261, 9.864, 23.937], [3.012, 9.403, 20.587], [3.987, 2.721, 25.135], [5.46, 6.184, 23.625], [10.296, 10.186, 21.277], [1.944, 6.314, 21.893], [2.249, 4.361, 21.534], [9.897, 3.61, 17.689], [7.957, 8.474, 20.562], [3.452, 4.844, 17.239], [2.88, 7.747, 24.881], [5.541, 8.954, 21.758], [1.092, 4.397, 23.442], [5.354, 2.651, 23.594], [7.814, 0.984, 24.773], [0.423, 6.394, 23.424], [8.335, 7.678, 16.134], [3.944, 3.881, 20.526], [6.303, 9.712, 20.02], [2.64, 4.4, 24.744], [3.441, 9.702, 25.33], [8.824, 3.548, 22.86], [7.325, 6.709, 22.69], [0.022, 2.595, 23.702], [0.63, 2.704, 19.483], [6.06, 8.133, 24.426], [6.909, 5.972, 25.122], [3.846, 4.304, 23.099], [6.375, 4.37, 23.218], [9.11, 2.908, 19.995], [8.774, 9.506, 24.735], [1.186, 8.342, 23.972], [0.996, 6.578, 18.91], [8.047, 5.412, 19.911], [3.858, 7.67, 21.138], [6.967, 6.755, 20.763], [8.035, 7.606, 24.296], [0.82, 2.882, 21.602], [9.183, 2.654, 25.254], [6.358, 3.092, 20.585], [1.509, 2.73, 25.307], [1.611, 6.156, 25.186], [1.164, 0.738, 23.766], [0.056, 0.853, 18.767], [4.549, 6.521, 18.0], [1.211, 4.693, 19.744], [5.132, 6.139, 21.555], [10.272, 9.834, 23.173], [3.914, 7.774, 23.223], [7.853, 0.503, 20.323], [8.027, 2.168, 21.391], [6.198, 0.041, 25.512], [10.315, 3.535, 15.792], [0.2, 7.985, 19.862], [5.088, 10.423, 18.327], [1.964, 2.761, 17.783], [9.477, 9.52, 19.615], [5.607, 1.442, 17.032], [3.053, 6.78, 19.341], [7.946, 4.298, 24.62], [7.092, 2.416, 17.75], [6.477, 0.923, 23.208], [9.584, 7.847, 22.86], [6.635, 9.71, 16.051], [6.708, 2.737, 25.103], [9.339, 6.03, 24.632], [3.864, 0.925, 23.259], [4.065, 6.012, 25.144], [8.037, 4.023, 18.498], [2.74, 1.121, 24.905], [4.691, 2.419, 18.728], [2.342, 9.872, 18.035], [8.538, 3.085, 14.819], [2.84, 3.503, 16.746], [9.73, 6.41, 17.845], [0.055, 1.524, 15.835], [7.777, 5.276, 16.888], [6.258, 1.978, 15.11], [6.14, 7.348, 17.042], [2.447, 8.726, 16.921], [8.92, 6.257, 16.562], [8.941, 9.866, 12.136], [2.305, 1.663, 20.067], [0.611, 0.225, 17.026], [5.656, 4.759, 18.876], [3.928, 2.515, 16.275], [5.419, 7.693, 19.54], [7.098, 8.538, 16.863], [3.828, 8.123, 16.824], [1.506, 7.557, 17.216], [7.58, 9.039, 18.24], [5.141, 3.526, 19.68], [5.014, 0.717, 20.73], [1.82, 3.87, 15.62], [3.555, 0.416, 19.676], [9.778, 5.608, 15.475], [7.338, 2.424, 14.183], [1.873, 9.57, 15.765], [6.839, 3.385, 13.077]]}, "structure_after_r2SCAN": {"cell_angstrom": [10.5, 10.5, 31.0], "elements": "O O O Si O O O Si Si Si O O O O Si O O O O O O O O O O Si Si O O O Si Si O Si O O Si O O O Si Si Si O Si O O Si O O O O O O O O Si O Si O O Si Si O Si O Si Si O Si O O O Hf O O Hf O O Hf O O O Hf O O Hf Hf Hf O O Hf Hf O O O Hf Hf O O O O O O O Hf O Hf Hf Hf O O O O O O O Hf O O Hf O O Hf O Hf O O O Hf Hf O Hf O O O O O O O O Hf Hf O O O P O O O O O P P O O Nb O O O P O O O P O O Nb O P O O", "tags": "1001110110101101100000101001101011100010000010100111001000101100001101112212211111121222211122112122221221111212122211112211211111112121122221211111111111111111111111111111", "positions_angstrom": [[9.638, 9.602, 17.46], [8.244, 7.063, 5.488], [1.873, 1.411, 7.307], [2.865, 4.2, 12.314], [2.097, 5.575, 12.738], [2.525, 6.47, 10.47], [1.326, 9.439, 7.576], [6.9, 6.584, 10.798], [9.828, 2.623, 9.957], [7.905, 9.722, 8.783], [7.829, 1.203, 13.501], [9.821, 8.393, 6.766], [8.146, 7.526, 11.262], [2.03, 2.998, 12.972], [4.308, 3.884, 6.696], [2.019, 0.545, 12.117], [5.534, 3.442, 10.614], [9.495, 9.501, 9.113], [7.973, 9.884, 5.572], [5.726, 4.216, 5.973], [7.394, 2.097, 5.84], [3.8, 10.243, 7.801], [10.325, 1.546, 13.011], [7.485, 3.846, 7.889], [7.263, 5.887, 9.426], [7.238, 3.66, 6.276], [0.405, 1.994, 7.056], [0.727, 2.503, 10.762], [6.565, 5.503, 11.937], [1.698, 5.361, 8.043], [5.056, 8.347, 11.896], [2.68, 9.256, 8.424], [3.033, 3.924, 10.7], [2.516, 9.69, 11.464], [8.78, 1.755, 10.897], [7.784, 0.582, 7.902], [1.443, 4.853, 6.512], [3.001, 4.612, 6.002], [4.377, 4.258, 12.876], [8.394, 4.509, 5.498], [8.338, 4.94, 8.747], [3.43, 1.327, 7.696], [1.965, 6.646, 8.982], [0.536, 7.417, 9.039], [7.698, 9.048, 11.592], [4.382, 4.26, 8.3], [9.264, 4.15, 9.828], [0.031, 8.687, 8.169], [7.431, 8.528, 7.744], [2.208, 9.724, 9.894], [4.127, 9.618, 11.581], [6.408, 8.925, 12.593], [0.649, 3.451, 6.419], [0.347, 5.81, 5.709], [7.17, 9.772, 10.207], [4.195, 2.248, 6.609], [9.213, 5.822, 6.024], [9.158, 5.789, 7.651], [5.769, 4.117, 12.082], [9.852, 1.128, 6.176], [4.091, 7.248, 12.607], [1.172, 1.891, 12.197], [8.248, 0.815, 6.348], [3.086, 7.684, 8.363], [8.273, 8.459, 6.329], [10.147, 2.132, 8.452], [2.591, 6.938, 12.025], [4.188, 3.392, 9.681], [3.798, 1.894, 9.169], [8.964, 1.005, 12.349], [1.827, 8.368, 12.141], [5.599, 7.532, 10.582], [8.85, 1.198, 23.357], [4.926, 10.035, 24.058], [2.735, 9.617, 20.642], [3.652, 2.892, 25.255], [5.125, 6.356, 23.745], [9.954, 10.391, 21.402], [1.602, 6.468, 22.001], [1.955, 4.521, 21.654], [9.628, 3.772, 17.847], [7.648, 8.641, 20.682], [3.189, 5.042, 17.318], [2.546, 7.918, 25.001], [5.209, 9.163, 21.869], [0.758, 4.568, 23.562], [5.019, 2.822, 23.715], [7.479, 1.156, 24.893], [0.088, 6.564, 23.545], [8.094, 7.803, 16.284], [3.703, 4.07, 20.663], [6.002, 9.893, 20.113], [2.305, 4.571, 24.864], [3.106, 9.873, 25.45], [8.484, 3.708, 22.978], [7.002, 6.877, 22.806], [-0.313, 2.766, 23.822], [0.35, 2.877, 19.59], [5.725, 8.304, 24.546], [6.574, 6.143, 25.242], [3.512, 4.475, 23.219], [6.04, 4.541, 23.338], [8.839, 3.043, 20.147], [8.44, 9.676, 24.855], [0.851, 8.513, 24.092], [0.741, 6.766, 19.09], [7.821, 5.594, 20.08], [3.571, 7.892, 21.26], [6.672, 6.916, 20.882], [7.7, 7.777, 24.416], [0.523, 3.05, 21.72], [8.848, 2.825, 25.374], [6.126, 3.289, 20.618], [1.174, 2.901, 25.427], [1.276, 6.327, 25.306], [0.83, 0.909, 23.886], [-0.183, 1.014, 18.874], [4.276, 6.726, 18.109], [0.966, 4.848, 19.843], [4.817, 6.342, 21.671], [9.937, 10.006, 23.293], [3.579, 7.945, 23.343], [7.549, 0.671, 20.415], [7.725, 2.306, 21.52], [5.863, 0.212, 25.632], [10.099, 3.696, 15.96], [-0.072, 8.183, 20.017], [4.84, 10.652, 18.401], [1.692, 2.955, 17.811], [9.179, 9.687, 19.742], [5.373, 1.657, 17.11], [2.791, 6.978, 19.467], [7.612, 4.469, 24.74], [6.853, 2.588, 17.853], [6.143, 1.094, 23.328], [9.251, 8.027, 22.98], [6.436, 9.828, 16.115], [6.373, 2.908, 25.223], [9.004, 6.201, 24.752], [3.529, 1.096, 23.379], [3.73, 6.184, 25.264], [7.765, 4.184, 18.693], [2.405, 1.292, 25.026], [4.423, 2.658, 18.792], [2.096, 10.096, 18.097], [8.398, 3.295, 14.818], [2.599, 3.702, 16.805], [9.501, 6.57, 18.002], [-0.261, 1.688, 15.958], [7.534, 5.43, 17.07], [6.193, 2.05, 15.181], [5.876, 7.503, 17.151], [2.173, 8.909, 17.03], [8.681, 6.394, 16.731], [8.932, 9.904, 12.154], [2.064, 1.922, 20.158], [0.301, 0.37, 17.127], [5.394, 4.986, 18.997], [3.716, 2.742, 16.328], [5.143, 7.89, 19.654], [6.854, 8.679, 16.97], [3.555, 8.316, 16.908], [1.249, 7.75, 17.392], [7.299, 9.193, 18.355], [4.867, 3.737, 19.774], [4.731, 0.926, 20.81], [1.591, 4.055, 15.658], [3.277, 0.639, 19.746], [9.536, 5.755, 15.64], [7.274, 2.464, 14.239], [1.553, 9.703, 15.866], [6.722, 3.232, 13.014]]}, "notes_on_the_results": {"note": "This is one small cell. Its step scatters from cell to cell by 0.6 to 1.2 V, depending on the layer, so only the mean of many is a prediction. A state's shares are as the DFT code divides it among the atoms, and another division would give other shares. In 30 of the 114 cells in the mean, cutting 3 bonds or fewer would part the two films. The other 84 have a mean shift of −0.62 ± 0.10 V."}, "run_times": ["melt and quench of 2 cells with the learned potential PET-MAD, 64 runs (172 atoms): 2,128 to 6,033 s each on 4 vCPUs (AMD EPYC, Intel Xeon).", "r²SCAN relaxation, 127 runs (172 atoms): 105 to 955 s each on 16 vCPUs (AMD EPYC, Intel Xeon).", "HSE06 single point, 3 runs (172 atoms): 422 to 523 s each on 16 vCPUs (AMD EPYC, Intel Xeon)."]}